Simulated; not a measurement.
{"formula": "NiIr2Ga3", "space_group": "P4/mmm", "property": "electric field gradients and quadrupole couplings", "method": {"name": "r²SCAN", "program": "our DFT code", "known_error": "These runs use's own PAW data, which differ from the ground state's."}, "notes": ["The gradients are for atoms at rest. Vzz is the tensor's principal value of largest size. A coupling is the size of eQVzz/h, for the isotope's tabulated quadrupole moment Q (Stone, IAEA, INDC(NDS)-0833, 2021). A site's number counts its element's sites in the structure's order.", "Spin–orbit coupling is left out, which can move the gradients at and beside Ir. In our tests it moved some heavy elements' by next to nothing, and Bi's in Bi₂Se₃ by over half."], "caution": "Some of these results are doubtful; see the notes after them.", "values": {"sites": {"Ni": {"Vzz_1e21_V_per_m2": -2.85, "asymmetry": 0.0, "isotope": "61Ni", "quadrupole_coupling_size_MHz": 11.2, "highest_NQR_line_MHz": 5.58}, "Ir": {"Vzz_1e21_V_per_m2": 5.73, "asymmetry": 0.0, "Vzz_axis": "along c", "isotope": "191Ir", "quadrupole_coupling_size_MHz": 113, "highest_NQR_line_MHz": 56.5}, "Ga1": {"Vzz_1e21_V_per_m2": -0.76, "asymmetry": 0.0, "isotope": "69Ga", "quadrupole_coupling_size_MHz": 3.14, "highest_NQR_line_MHz": 1.57}, "Ga2": {"Vzz_1e21_V_per_m2": -1.44, "asymmetry": 0.0, "isotope": "69Ga", "quadrupole_coupling_size_MHz": 5.95, "highest_NQR_line_MHz": 2.97}}}, "structure": {"cell": {"a": 2.953, "c": 9.109}, "sites": [["Ni", "1a", 0, 0, 0], ["Ir", "2g", 0, 0, 0.3274], ["Ga", "1d", 0.5, 0.5, 0.5], ["Ga", "2h", 0.5, 0.5, 0.1524]], "relaxed_in": "r²SCAN", "starting_structure": "a calculated one from the Alexandria database"}, "ground_state": {"method": "r²SCAN", "program": "our DFT code", "energy_above_hull_meV_per_atom": 37, "magnetic_order": "none"}, "notes_on_the_results": {"notes": ["By Löwdin's projections in our DFT code, Ir's d orbitals hold 8.14 electrons, and dxy + dx²−y² − (dxz + dyz)/2 − dz² is −0.06, with z along the axis of Vzz. These counts move charge from anions to cations, so they compare only between sites with like neighbours, and to about 0.03 electron. A positive imbalance makes Vzz more positive, but uneven p orbitals, which aren't counted, often outweigh it.", "The gradient at Ir is less sure than the known error says.", "The gradient at Ni is less sure than the known error says. In our repeats of gradients over 0.3 × 10²¹ V/m² that passed our other checks, our DFT code's and VASP's sizes differed by over a quarter at 17 of 48 sites of Ni, against 4% of the sites of most other elements.", "At Ni, Ga1 and Ga2, a coarser mesh of k-points may change the gradient by up to a quarter, or by 0.04 × 10²¹ V/m² where it is small."]}, "run_times": {"this_property": ["Our DFT code, r²SCAN single point with electric field gradients (6 atoms, 4,704 k-points): 65 s on 4 vCPUs (Intel Xeon).", "Our DFT code, r²SCAN single point with electric field gradients on a coarser k-mesh as a check (6 atoms, 2,250 k-points): 27 s on 4 vCPUs (Intel Xeon).", "Our DFT code, r²SCAN single point (6 atoms, 1,152 k-points): 19 s on 4 vCPUs (AMD EPYC).", "Together these used 7.4 vCPU-minutes."]}}